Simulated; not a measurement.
{"formula": "Ti3W", "space_group": "Fm-3m", "property": "electron–phonon coupling and superconductivity", "method": {"name": "An attempt at harmonic phonons and their coupling to the electrons by linear response in r²SCAN, without spin–orbit coupling", "program": "dft", "known_error": "In our tests, several metals that have been made had an imaginary phonon in PBEsol, and of the 48 that didn't, three had one in r²SCAN."}, "notes": ["The run wasn't on the structure given, but on the one to which it relaxes again in r²SCAN without moments.", "The remaining notes are on the crystal's structure and ground state.", "r²SCAN can give a metal moments that are too large, or that the real one lacks, and can choose the wrong order."], "structure": {"cell": {"a": 6.418}, "sites": [["Ti", "4a", 0, 0, 0], ["Ti", "8c", 0.25, 0.25, 0.25], ["W", "4b", 0.5, 0.5, 0.5]], "relaxed_in": "r²SCAN", "starting_structure": "an ordered model of a disordered alloy, made by putting other elements into a structure from the Materials Project or the Crystallography Open Database and relaxing it with the learned potential PET-OMat"}, "values": {"electron_phonon_coupling_lambda": null, "superconducting_temperature_K": null}, "ground_state": {"method": "r²SCAN", "program": "dft", "energy_above_hull_meV_per_atom": 81, "magnetic_order": "ferromagnetic"}, "notes_on_the_results": {"notes": ["No value is given. The ground state has moments, which a run in PBEsol didn't keep, and this calculation is of the crystal without them.", "In r²SCAN it has an imaginary harmonic phonon, of 4.0i meV at Γ. The crystal may distort, or be held by its atoms' own motion, or the functional may be wrong. A mode this small can also come from too few k-points. Over the three modes of that frequency, Ti has 89% of the atoms' mean square displacement and W 11%. Of the mean square motion between Ti and its nearest neighbours (Ti and W), 33% is along the bonds and the rest across them. The run stops at the first phonon past about 2.5i meV, so any that it hadn't reached may be more strongly imaginary.", "The remaining notes are on the crystal's structure and ground state.", "Another structure of this formula, one from Alexandria in space group P2_1/m, lies 12 meV per atom below the crystal."]}, "run_times": {"this_property": ["r²SCAN single point (4 atoms, 5×5×5 k-mesh): 5 s on 4 vCPUs (AMD EPYC).", "r²SCAN relaxation, 2 runs (4 atoms, 4 steps): 6 s (8×8×8 k-mesh) and 11 s (15×15×15 k-mesh) on 4 vCPUs (AMD EPYC).", "r²SCAN DFPT electron–phonon coupling with its ground state, Boltzmann resistivity and Eliashberg equations, stopped early after an imaginary phonon (4 atoms, 9×9×9 k-mesh, 3×3×3 q-mesh): 34 s on 16 vCPUs (AMD EPYC).", "Together these used 11 vCPU-minutes."]}}